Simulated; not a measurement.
{"formula": "Ca6TeSe5", "space_group": "C2/m", "property": "Seebeck coefficient against doping and temperature", "of": {"carriers": "electrons"}, "method": {"name": "Boltzmann equation at a constant relaxation time, on r²SCAN's bands with spin–orbit coupling and without rVV10", "program": "The DFT code and BoltzTraP2 26.3.1", "known_error": "In our only tests with gaps over 1 eV in r²SCAN, on three oxides and TiCoSb, whose gaps reach 2.2 eV, it fell short of all 14 measured coefficients, typically by a third."}, "notes": ["BoltzTraP2 interpolated the bands from 405 k-points that symmetry leaves distinct, and misses further points near the edges by about 2 meV.", "Each mass is that of one parabolic band with as many electrons and the same conductivity or Seebeck coefficient.", "The values without an axis are for grains of all orientations side by side. In so low a symmetry the axes are the conductivity's principal ones, which are found anew at each doping and temperature.", "While one sign of carrier conducts, the coefficient depends on how the relaxation time changes with energy, and not on its length. The second set of values has scattering in proportion to the density of states, which in doped crystals missed measurements by more, nearly always falling short, and sometimes had the wrong sign.", "The highest power factor is sought among the dopings of 10¹⁷ to 10²¹ per cm³ that give the coefficient the carriers' own sign, and leave the Fermi level within 0.5 eV of the gap.", "Doping only moves the Fermi level in the static crystal's bands, which is crude at 10²¹ per cm³. Phonon drag and polarons are left out, and whether the crystal can be so doped or so heated isn't calculated.", "The remaining notes are on the crystal's structure and ground state.", "The gap in r²SCAN+rVV10 is typically 20 to 30% too narrow, by our tests.", "With spin–orbit coupling a gap in r²SCAN+rVV10 is usually too narrow, so it needn't be nearer the real one than the gap without."], "structure": {"cell": {"a": 7.333, "b": 12.696, "c": 7.328, "beta": 109.5}, "sites": [["Ca", "4i", 0.2591, 0, 0.7443], ["Ca", "8j", 0.2427, 0.3277, 0.7452], ["Te", "2a", 0, 0, 0], ["Se", "2d", 0, 0.5, 0.5], ["Se", "4g", 0, 0.3334, 0], ["Se", "4h", 0, 0.1649, 0.5]], "relaxed_in": "r²SCAN+rVV10", "starting_structure": "a calculated one from the Alexandria database"}, "values": {"net_doping_per_cm3": [1e+18, 1e+19, 1e+20, 1e+21], "seebeck_coefficient_microvolt_per_K": {"300 K": [-495, -299, -124, -29], "600 K": [-584, -387, -197, -57], "900 K": [-636, -438, -244, -84]}, "seebeck_coefficient_with_scattering_by_density_of_states_microvolt_per_K": {"300 K": [-445, -252, -90, -14], "600 K": [-536, -339, -155, -32], "900 K": [-588, -390, -199, -50]}, "seebeck_coefficient_by_axis_microvolt_per_K": {"best conducting": {"300 K": [-495, -299, -124, -28], "600 K": [-585, -388, -199, -61], "900 K": [-637, -439, -246, -89]}, "second": {"300 K": [-495, -300, -125, -30], "600 K": [-586, -388, -199, -53], "900 K": [-638, -440, -246, -78]}, "third": {"300 K": [-495, -299, -124, -28], "600 K": [-582, -384, -194, -56], "900 K": [-631, -433, -240, -84]}}, "conductivity_over_relaxation_time_1e18_per_ohm_m_s": {"300 K": [0.071, 0.7, 6.9, 60], "600 K": [0.068, 0.68, 6.7, 58], "900 K": [0.066, 0.65, 6.5, 57]}, "conductivity_over_relaxation_time_by_axis_1e18_per_ohm_m_s": {"best conducting": {"300 K": [0.071, 0.71, 7.0, 64], "600 K": [0.069, 0.69, 6.8, 62], "900 K": [0.067, 0.67, 6.6, 61]}, "second": {"300 K": [0.07, 0.7, 6.9, 62], "600 K": [0.068, 0.68, 6.8, 60], "900 K": [0.066, 0.66, 6.6, 58]}, "third": {"300 K": [0.07, 0.7, 6.8, 53], "600 K": [0.067, 0.67, 6.6, 53], "900 K": [0.063, 0.63, 6.2, 52]}}, "fermi_level_above_the_conduction_band_bottom_eV": {"300 K": [-0.08, -0.02, 0.07, 0.34], "600 K": [-0.22, -0.1, 0.04, 0.33], "900 K": [-0.38, -0.2, -0.01, 0.32]}, "conductivity_mass_in_electron_masses": {"300 K": [0.4, 0.4, 0.41, 0.47], "600 K": [0.41, 0.41, 0.42, 0.48], "900 K": [0.43, 0.43, 0.44, 0.49]}, "seebeck_mass_in_electron_masses": {"300 K": [1.0, 1.0, 1.0, 0.96], "600 K": [1.0, 1.0, 1.0, 0.96], "900 K": [1.0, 1.0, 1.0, 0.98]}, "highest_power_factor_over_relaxation_time_1e10_W_per_m_K2_s": {"300 K": 11, "600 K": 28, "900 K": 48}, "doping_at_that_power_factor_per_cm3": {"300 K": 9e+19, "600 K": 2e+20, "900 K": 4e+20}, "seebeck_coefficient_at_that_power_factor_microvolt_per_K": {"300 K": -134, "600 K": -144, "900 K": -147}, "gap_of_these_bands_eV": 2.15}, "ground_state": {"method": "r²SCAN+rVV10", "program": "dft", "energy_above_hull_meV_per_atom": 16, "magnetic_order": "none"}, "notes_on_the_results": {"notes": ["The bands have a gap of 2.15 eV, against a gap of 2.31 eV without spin–orbit coupling.", "Within 0.3 eV of their bottom, the conduction bands have minima at the zone-boundary point k = (0.5, 0.5, −0.5) (2 valleys) and at the zone-boundary point k = (0, 1, 0) (one valley). Here k is in the reciprocal axes of the conventional cell. Valleys with a barrier of under 15 meV between them count as one."]}, "run_times": {"this_property": ["r²SCAN single point, 2 runs (12 atoms): 16 s (36 k-points) and 24 s (5×5×5 k-mesh) on 4 vCPUs (AMD EPYC).", "r²SCAN single point with band energies (12 atoms, 36 k-points, bands at 84 k-points): 14 s on 16 vCPUs (AMD EPYC).", "r²SCAN single point with band energies (12 atoms, 36 k-points, bands at 33 k-points): 23 s on 4 vCPUs (AMD EPYC).", "r²SCAN+SOC single point with band energies, 3 runs (12 atoms, 36 k-points): from 29 s (bands at 39 k-points) to 2.6 min (bands at 205 k-points) on 16 vCPUs (AMD EPYC), summing to 4.9 min.", "BoltzTraP2, band interpolation and Boltzmann transport (12 atoms, 7 bands, 405 irreducible k-points): 5 s on 4 vCPUs (AMD EPYC).", "BoltzTraP2, band interpolation and search for valleys (12 atoms, 7 bands, 405 irreducible k-points): 3 s on 4 vCPUs (AMD EPYC).", "Together these used 87 vCPU-minutes."]}}